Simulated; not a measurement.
{"formula": "MgZnO2", "space_group": "Pna2_1", "property": "Seebeck coefficient against doping and temperature", "of": {"carriers": "electrons"}, "method": {"name": "Boltzmann equation at a constant relaxation time, on r²SCAN's bands with spin–orbit coupling", "program": "The DFT code and BoltzTraP2 26.3.1", "known_error": "In our only tests with gaps over 1 eV in r²SCAN, on three oxides and TiCoSb, whose gaps reach 2.2 eV, it fell short of all 14 measured coefficients, typically by a third."}, "notes": ["BoltzTraP2 interpolated the bands from 110 k-points that symmetry leaves distinct, and misses further points near the edges by about 2 meV.", "Each mass is that of one parabolic band with as many electrons and the same conductivity or Seebeck coefficient.", "The values without an axis are for grains of all orientations side by side.", "While one sign of carrier conducts, the coefficient depends on how the relaxation time changes with energy, and not on its length. The second set of values has scattering in proportion to the density of states, which in doped crystals missed measurements by more, nearly always falling short, and sometimes had the wrong sign.", "The highest power factor is sought among the dopings of 10¹⁷ to 10²¹ per cm³ that give the coefficient the carriers' own sign, and leave the Fermi level within 0.5 eV of the gap.", "Doping only moves the Fermi level in the static crystal's bands, which is crude at 10²¹ per cm³. Phonon drag and polarons are left out, and whether the crystal can be so doped or so heated isn't calculated.", "The remaining notes are on the crystal's structure and ground state.", "The gap in r²SCAN is typically 20 to 30% too narrow, by our tests."], "caution": "Some of these results are doubtful; see the notes after them.", "structure": {"cell": {"a": 5.644, "b": 6.494, "c": 5.154}, "sites": [["Mg", "4a", 0.0863, 0.1249, 0], ["Zn", "4a", 0.0825, 0.6251, -0.0002], ["O", "4a", 0.083, 0.1232, 0.6164], ["O", "4a", 0.0825, 0.6267, 0.6142]], "relaxed_in": "r²SCAN", "starting_structure": "a calculated one from the Alexandria database"}, "values": {"net_doping_per_cm3": [1e+18, 1e+19, 1e+20, 1e+21], "seebeck_coefficient_microvolt_per_K": {"300 K": [-344, -161, -45, null], "600 K": [-435, -242, -87, null], "900 K": [-489, -294, -122, null]}, "seebeck_coefficient_with_scattering_by_density_of_states_microvolt_per_K": {"300 K": [-295, -121, -26, null], "600 K": [-385, -195, -54, null], "900 K": [-437, -243, -81, null]}, "seebeck_coefficient_by_axis_microvolt_per_K": {"a": {"300 K": [-344, -161, -45, null], "600 K": [-435, -242, -87, null], "900 K": [-489, -294, -122, null]}, "b": {"300 K": [-344, -161, -45, null], "600 K": [-435, -242, -87, null], "900 K": [-489, -294, -122, null]}, "c": {"300 K": [-344, -161, -45, null], "600 K": [-435, -242, -87, null], "900 K": [-489, -294, -122, null]}}, "conductivity_over_relaxation_time_1e18_per_ohm_m_s": {"300 K": [0.088, 0.87, 8.0, null], "600 K": [0.085, 0.84, 7.8, null], "900 K": [0.082, 0.81, 7.7, null]}, "conductivity_over_relaxation_time_by_axis_1e18_per_ohm_m_s": {"a": {"300 K": [0.087, 0.86, 7.9, null], "600 K": [0.084, 0.83, 7.8, null], "900 K": [0.081, 0.81, 7.6, null]}, "b": {"300 K": [0.088, 0.87, 7.9, null], "600 K": [0.085, 0.84, 7.8, null], "900 K": [0.082, 0.81, 7.7, null]}, "c": {"300 K": [0.089, 0.88, 8.0, null], "600 K": [0.086, 0.85, 7.9, null], "900 K": [0.083, 0.82, 7.8, null]}}, "fermi_level_above_the_conduction_band_bottom_eV": {"300 K": [-0.04, 0.04, 0.23, null], "600 K": [-0.13, 0.0, 0.22, null], "900 K": [-0.25, -0.06, 0.21, null]}, "conductivity_mass_in_electron_masses": {"300 K": [0.32, 0.32, 0.35, null], "600 K": [0.33, 0.34, 0.36, null], "900 K": [0.34, 0.35, 0.37, null]}, "seebeck_mass_in_electron_masses": {"300 K": [0.31, 0.31, 0.33, null], "600 K": [0.32, 0.32, 0.33, null], "900 K": [0.32, 0.32, 0.33, null]}, "highest_power_factor_over_relaxation_time_1e10_W_per_m_K2_s": {"300 K": 2.3, "600 K": 6.4, "900 K": 12}, "doping_at_that_power_factor_per_cm3": {"300 K": 2e+19, "600 K": 4e+19, "900 K": 8e+19}, "seebeck_coefficient_at_that_power_factor_microvolt_per_K": {"300 K": -132, "600 K": -132, "900 K": -134}, "gap_of_these_bands_eV": 2.71}, "ground_state": {"method": "r²SCAN", "program": "dft", "energy_above_hull_meV_per_atom": 52, "magnetic_order": "none"}, "notes_on_the_results": {"notes": ["The bands have a gap of 2.71 eV, against a gap of 2.72 eV without spin–orbit coupling.", "Within 0.3 eV of their bottom, the conduction bands have minima at Γ (one valley).", "A null Seebeck coefficient at one doping is where the Fermi level would lie over 0.5 eV beyond the gap, which wasn't calculated."]}, "run_times": {"this_property": ["r²SCAN+SOC single point with band energies, 3 runs (16 atoms, 48 k-points): from 17 s (bands at 45 k-points) to 22 s (bands at 56 k-points) on 16 vCPUs (AMD EPYC), summing to 56 s.", "BoltzTraP2, band interpolation and Boltzmann transport (16 atoms, 26 bands, 110 irreducible k-points): 11 s on 4 vCPUs (AMD EPYC).", "BoltzTraP2, band interpolation and search for valleys (16 atoms, 26 bands, 110 irreducible k-points): 3 s on 4 vCPUs (AMD EPYC).", "Together these used 16 vCPU-minutes."]}}